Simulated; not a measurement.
{"formula": "AuSe", "space_group": "C2/m", "property": "band gap", "method": {"name": "HSE06, without phonons or spin–orbit coupling, but for the values that name the coupling", "program": "dft", "known_error": "In our tests HSE06 closed several narrow gaps, of up to 0.3 eV, and an optical one of 0.75 eV. A zero can also be false where the real crystal has a lower symmetry."}, "notes": ["The calculation keeps the crystal's symmetry, so it could miss a gap that needs orbitals or charges to order, or atoms to pair.", "The remaining notes are on the crystal's structure and ground state.", "A crystal with this formula and space group has been made, but this one began from another, predicted structure, and needn't have the same arrangement of atoms."], "values": {"band_gap_eV": 0.0, "band_gap_with_spin_orbit_eV": 0.0}, "measured": ["Measured: band gap 0.6 eV (α, bulk).", "Measured: band gap 0.7 eV (β, bulk)."], "structure": {"cell": {"a": 5.835, "b": 7.15, "c": 4.809, "beta": 108.69}, "sites": [["Au", "4e", 0.25, 0.25, 0], ["Se", "4i", 0.2163, 0, 0.6389]], "relaxed_in": "r²SCAN", "starting_structure": "a calculated one from the Alexandria database"}, "ground_state": {"method": "r²SCAN", "program": "dft", "energy_above_hull_meV_per_atom": 39, "band_gap_eV": 0.0, "band_gap_with_spin_orbit_eV": 0.0, "magnetic_order": "none"}, "notes_on_the_results": {"notes": ["The valence and conduction bands overlap, by at least 0.35 eV.", "When HSE06 is made self-consistent with spin–orbit coupling, any gap is still under 0.05 eV.", "The remaining notes are on the crystal's structure and ground state.", "The crystal lies 39 meV per atom above another structure of this formula, a measured one (COD 1510294) in space group C2/m too but with its atoms arranged differently."]}, "run_times": {"this_property": ["HSE06 single point with band energies (4 atoms, 180 k-points, bands at 9 k-points): 9 s on 16 vCPUs (AMD EPYC).", "HSE06+SOC single point with band energies (4 atoms, 180 k-points, bands at 3 k-points): 2.9 min on 16 vCPUs (Intel Xeon).", "Together these used 49 vCPU-minutes."]}}